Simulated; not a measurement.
{"formula": "Sn2S3", "space_group": "Pnma", "property": "point defect", "of": {"defect": "As on S's site", "site": ["S", "4c", 0.0199, 0.25, 0.3935]}, "method": {"name": "DD-RSH-CAM supercell at one k-point, with the atoms relaxed from where r²SCAN+rVV10 left them after a search in PBEsol, and corrected for its size, with r²SCAN+rVV10's changes of energy in a larger supercell of 120 atoms", "program": "VASP 6.6.1, with our DFT code for the band gap and the permittivities, and pydefect 0.10.1 for the correction", "known_error": "Four deep acceptors' levels were 0.4 to 1.2 eV deeper than measured; those tests had no larger supercell and no relaxation in the hybrid."}, "notes": ["Only the nearest neighbours are listed, so longer bonds may be left out. An element's sites are numbered in the order in which the structure lists them."], "caution": "Some of these results are doubtful; see the notes after them.", "structure": {"cell": {"a": 8.974, "b": 3.758, "c": 14.084}, "sites": [["Sn", "4c", 0.0213, 0.25, 0.1682], ["Sn", "4c", 0.163, 0.25, 0.5517], ["S", "4c", 0.0199, 0.25, 0.3935], ["S", "4c", 0.1633, 0.25, 0.996], ["S", "4c", 0.2844, 0.25, 0.7122]], "relaxed_in": "r²SCAN+rVV10", "starting_structure": "a measured one from the Crystallography Open Database"}, "values": {"host_band_gap_eV": 1.47, "stable_charges": [0, -1], "transition_levels": [{"charges": "0/-1", "above_valence_band_eV": null, "below_conduction_band_eV": null}]}, "ground_state": {"method": "r²SCAN+rVV10", "program": "our DFT code", "energy_above_hull_meV_per_atom": 0, "magnetic_order": "none"}, "notes_on_the_results": {"notes": ["Charges from +1 to −1 were calculated, in a supercell of 60 atoms whose images lie 9.7 Å apart. There, at one mean-value k-point, away from Γ, VASP relaxed 61 defect structures with PBEsol, and then, with r²SCAN+rVV10, the best at each charge that the defect held. A relaxation stops, often at its first step in the second functional, once it is predicted to gain under 4 meV more in the first or 8 meV in the second, and that gain is counted. One that runs out of steps may have up to 50 meV left. The size correction (after Kumagai and Oba) uses a static permittivity of 16 to 21 by axis. Each of three sites of S had its own search through the charges. The numbers here are for the site S1, on which the defect costs least in PBEsol at a charge of −1.", "VASP then relaxed the perfect cell and three of the defect's structures in DD-RSH-CAM, on the same lattice but without dispersion forces. The perfect cell's atoms moved by up to 0.04 Å, which gained 0.09 eV, and the defect's structures were given the same moves beforehand. The valence-band top is the perfect cell's highest level, moved by r²SCAN's step from its k-point to the true top. The gap of 1.47 eV is DD-RSH-CAM's by our DFT code on r²SCAN's structure, plus the 0.09 eV by which relaxing widened it at the cell's k-point. These values leave out spin–orbit coupling, which hardly changes the ground state's gap. DD-RSH-CAM's share of exact exchange falls from 100% at short range to 12% at long range, which is the inverse of the crystal's electronic permittivity, and is half way between at 0.4 Å.", "A carrier is widely spread in the hybrid. In so small a cell its exchange with itself and the size correction then make its level too deep, so that isn't settled. In our tests such acceptors came out 0.15 to 0.35 eV deeper than measured.", "With r²SCAN+rVV10, VASP also relaxed the states that are stable or nearly so in a larger supercell, of 120 atoms whose images lie 14.4 Å apart, and corrected them likewise. That changed their energies by +0.08 eV at +1 and 0.00 eV at −1. DD-RSH-CAM wasn't run in that cell, and its energies at those charges are given the same changes.", "As the Fermi level rises through the gap, the defect's charge goes from 0 to −1. (0/−1) isn't settled, and came out 0.24 eV above the valence-band top and 1.24 eV below the conduction-band bottom. No positive state was found to be stable in the gap (though +1 misses by under 0.01 eV).", "Counting from the valence-band top, the study from r²SCAN+rVV10's energies, in HSE06's gap of 1.2 eV, has (0/−1) not settled.", "At a charge of −1, it has 4 Sn at 2.62 to 3.07 Å, where S had 4 Sn at 2.55 to 3.20 Å. At a charge of 0, with one unpaired electron, it has 4 Sn at 2.63 to 3.05 Å, where S had 4 Sn at 2.55 to 3.20 Å.", "At a charge of +1 it can rearrange, but the best such structure that was found misses being stable by 0.00 eV where it comes nearest: it has 1 S at 2.28 Å and 2 Sn at 2.65 to 2.74 Å, where S had 3 Sn at 2.55 to 2.60 Å (of which 1 Sn is now 3.41 Å away), and lies 0.5 Å off the site, and one S atom has moved 1.3 Å towards the defect's site.", "The defect's own relaxation in DD-RSH-CAM gained 0.02 eV at +1, 0.01 eV at 0 and 0.03 eV at −1. At a charge of 0 a carrier has a wide orbital, which in so small a cell gains up to 0.19 eV too much by exchange with itself, so it may be bound that much less. At a charge of 0 the hybrid started from a structure that may spread the hole too far in so polar a crystal, so its level may be deeper.", "The following capture's numbers are only for information, and aren't settled, since its level isn't. At a charge of 0 the defect can capture an electron from the conduction-band bottom, which frees 1.24 eV. The atoms then move, by 1.9 amu^½ Å in mass-weighted distance, and give 0.17 eV to phonons, so the emission peaks at 1.07 eV. Of that relaxation, 0.08 eV is the correction for the cell's size, mostly for the ions' polarisation beyond it. The motion and its forces are only those within the cell. By the forces that set off that motion, the phonons' mean energy is 31 meV, and so the Huang–Rhys factor is 5.4. That makes the band 0.17 eV wide at half its height in the cold, and 0.23 eV at 300 K. The two states' parabolas cross 1.7 eV up, which is the classical barrier to capture without light. Any error in DD-RSH-CAM's gap passes into these energies.", "The levels on the other sites are only for information, and are from r²SCAN+rVV10's energies in the first supercell, counted from HSE06's valence-band top. On S2 it costs 0.27 eV more in mid-gap, and has (+1/−1) unsettled at 0.32 eV. On S3 it costs 0.48 eV more in mid-gap, and has (+3/+1) unsettled at 0.15 eV; (+1/−1) unsettled at 0.26 eV. So a lower state on another site may have been missed.", "The remaining notes are on the crystal's structure and ground state.", "At its size, the gap in r²SCAN+rVV10 is typically 20 to 40% too narrow, by our tests, and can be under half the real one."]}, "run_times": {"this_property": ["Our DFT code, r²SCAN DFPT permittivity and Born charges with their ground state (20 atoms, 48 k-points, further k-points of its own for the field's response): 86 s on 16 vCPUs (AMD EPYC).", "Our DFT code, RPA@r²SCAN dielectric matrix at one q-point with its ground state (20 atoms, 2 k-points, 1,981 empty bands, 150 eV screening cutoff): 2.2 min on 16 vCPUs (Intel Xeon).", "Our DFT code, DD-RSH-CAM single point (20 atoms, 32 k-points): 1.7 min on 32 vCPUs (AMD EPYC).", "Our DFT code, DD-RSH-CAM's screened stand-in single point with band energies (20 atoms, 32 k-points, bands at 6 k-points): 12 min on 32 vCPUs (Intel Xeon).", "Our DFT code, r²SCAN single point, 2 runs (20 atoms): 13 s (20 k-points) and 23 s (84 k-points) on 4 vCPUs (AMD EPYC).", "Our DFT code, r²SCAN single point with band energies, 3 runs (20 atoms, 48 k-points): from 8 s (bands at 18 k-points) to 13 s (bands at 75 k-points) on 16 vCPUs (AMD EPYC), summing to 31 s.", "Our DFT code, r²SCAN single point with band energies, 2 runs (20 atoms): 23 s (48 k-points, bands at 5 k-points) and 55 s (42 k-points, bands at 4 k-points) on 4 vCPUs (AMD EPYC).", "Our DFT code, HSE06 single point with band energies (20 atoms, 32 k-points, bands at 6 k-points): 1.7 min on 32 vCPUs (AMD EPYC).", "Our DFT code, r²SCAN DFPT Γ-point phonons, permittivity and Born charges with their ground state (20 atoms, 48 k-points, further k-points of its own for the field's response): 94 s on 16 vCPUs (AMD EPYC).", "pydefect, finite-size charge corrections, 71 runs: 2 to 5 s each on 4 vCPUs, summing to 2.8 min.", "Its runs, timed or not, include those on the perfect crystal, and the semilocal search for the defect's structures."]}}